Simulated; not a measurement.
{"material": "amorphous SiO₂/largely crystalline HfO₂ with an oxide layer of 50% Dy and 50% V", "family": "dipole layers between amorphous silica and largely crystalline hafnia", "design": {"dopant": "Dy", "codopant": "V", "share": 50}, "added_cations_1e14_per_cm2": {"Dy": 3.63, "V": 3.63}, "method": "Learned potentials made this structure. NEP89 quenched the two films, and PET-MAD relaxed them, and then, with every mass set to 25 u, melted the middle of the stack at 5000 K, held it at 3200 K for 4.5 ps, cooled it to 1400 K in 9 ps and then to 100 K, and relaxed it. r²SCAN in our DFT code at 500 eV (PAW, Γ point, dipole correction) then relaxed it for up to 12 steps, towards 0.12 eV/Å. Atoms tagged 0 stayed where the potentials put them, and those tagged 2 moved as one body. The undoped stacks' and crystalline oxides' values were calculated beforehand in our DFT code, with the same PAW files. A threshold shift is the vacuum step of a blank, which is the same stack with a layer of HfO₂, less this stack's. The learned potential is poor for open 4f shells, so it melted Y in place of Dy, and only the DFT relaxation tells the two apart. There Dy is trivalent, with its 4f electrons held in the core, so their levels are left out of the gap.", "check_against_measurements": "This method missed its check: for six elements, differences between mean shifts were 0.32 V off, where 0.25 was allowed and predicting no change gives 0.44. That supports a large change's direction, and not its size. The other quantities are unchecked. Measured with Dy alone, in other stacks: about −0.25 V from a 1 nm cap, of which an unknown share reached the interface (Van Elshocht et al., Journal of Vacuum Science and Technology B 27, 209, 2009). No measured shift was compared for V.", "limits": "There is no silicon channel, gate metal or fixed charge, and the layer was put at the interface by hand. The potentials have no explicit long-range electrostatics. PET-MAD's energies favour large dipoles more than r²SCAN's do, so it probably exaggerates differences between layers. The slab's free faces can set its gap. The melt's height is fixed by an assumed volume for each oxide, which the added thickness mostly repeats.", "note": "This is one small glass. Its step scatters from glass to glass by 0.6 to 1.2 V, depending on the layer, so only the mean of many is a prediction. A state's shares are as our DFT code divides it among the atoms, and another division would give other shares.", "caution": "Some of these results are doubtful; see the notes after them.", "zero_of_the_shifts": "The blank only adds HfO₂ to HfO₂, which should shift nothing, yet its vacuum step lies 0.26 ± 0.05 V from that of the stack with no layer, for an unknown cause. So the zero of these shifts is unsure by about that much, and those from the blank were mostly more negative than the measured ones.", "threshold_shift_of_all_cells_V": {"mean": -0.297, "standard_error": 0.083, "cells": 126, "mean_from_the_stack_with_no_layer": -0.037}, "r2SCAN": {"vacuum_step_hafnia_less_silica_eV": -1.406, "slab_gap_eV": 2.476, "highest_filled_state_shares": {"Si": 0.04, "O": 0.94, "Hf": 0.0, "Dy": 0.01, "V": 0.0}, "lowest_empty_state_shares": {"Si": 0.0, "O": 0.28, "Hf": 0.03, "Dy": 0.01, "V": 0.69}, "threshold_shift_V": -0.138, "largest_force_left_eV_per_angstrom": 0.103, "dopants": {"Dy": {"effective_coordination_number": 5.53, "oxygen_bond_angstrom": 2.29, "share_of_its_oxygens_on_Si": 0.43, "share_of_its_oxygens_on_Hf": 0.33}, "V": {"effective_coordination_number": 4.05, "oxygen_bond_angstrom": 1.732, "share_of_its_oxygens_on_Si": 0.0, "share_of_its_oxygens_on_Hf": 0.71}}, "Si_O_Si_bridges": 45, "oxygens_on_one_Si": 6, "O_O_bonds": 0}, "structure_from_the_learned_potentials": {"cell_angstrom": [10.5, 10.5, 29.0], "elements": "Si O Si Si Si O O O O Si O O Si O O O O O Si O O Si O O Si Si O Si O Si O O O O Si O O Si O Si O O O Si Si O Si Si Si O Si O O O Si O O O O O O O O Si O O O O O Si O O Hf O Hf O O O O O O Hf O O O Hf Hf O Hf O O Hf Hf Hf O O Hf O Hf O O Hf Hf Hf O Hf O O O Hf O O Hf Hf Hf O O O O O O Hf O O Hf O O O O O O O O O O Hf O O Hf Hf O O O O O O O Dy O O O O O O V O O O V Dy O O O Dy O V V Dy", "tags": "000010011100010000011100110110011101101110000110110000111001101111001000221212122212212122222111211121122122221122122121122111222221111112111111111111111111111111111111", "positions_angstrom": [[8.664, 9.329, 6.13], [10.185, 8.838, 6.069], [7.684, 6.596, 5.983], [7.259, 2.282, 8.409], [4.927, 10.304, 11.463], [2.057, 10.131, 6.051], [5.978, 1.662, 7.616], [3.183, 6.472, 12.129], [5.628, 7.291, 11.556], [2.792, 2.372, 8.962], [9.453, 3.037, 5.136], [3.985, 9.291, 7.526], [4.941, 5.082, 6.156], [10.119, 10.448, 9.156], [10.035, 4.465, 7.386], [1.264, 8.725, 8.115], [8.048, 9.364, 7.65], [1.68, 3.224, 8.183], [7.469, 8.053, 8.45], [3.599, 9.727, 12.347], [3.705, 7.415, 9.677], [2.01, 9.92, 12.091], [6.226, 5.941, 5.64], [8.746, 0.332, 5.52], [5.218, 4.335, 9.082], [4.282, 6.56, 10.986], [8.416, 2.32, 7.294], [9.185, 0.733, 10.24], [4.178, 3.119, 9.122], [5.539, 1.998, 6.07], [4.389, 0.881, 5.799], [0.208, 6.051, 12.595], [10.291, 8.117, 10.421], [7.842, 1.356, 9.618], [3.386, 0.126, 6.841], [2.232, 1.984, 10.417], [0.499, 4.962, 9.879], [2.026, 5.938, 6.004], [8.864, 10.104, 11.391], [6.461, 8.109, 12.634], [6.728, 3.703, 9.0], [6.88, 1.986, 5.147], [7.811, 8.13, 5.382], [4.512, 8.522, 8.828], [0.859, 4.606, 8.3], [10.101, 1.851, 10.936], [1.083, 2.153, 11.511], [1.22, 8.806, 6.494], [0.029, 4.844, 11.488], [4.913, 5.192, 10.395], [9.922, 4.499, 5.757], [8.8, 5.603, 5.361], [1.813, 5.718, 7.605], [5.887, 7.891, 8.309], [8.864, 8.503, 11.108], [0.996, 3.63, 12.113], [4.978, 1.3, 11.969], [4.932, 5.23, 7.76], [3.539, 5.602, 5.538], [1.779, 9.737, 10.508], [1.462, 0.95, 12.603], [0.9, 5.006, 5.24], [4.861, 9.743, 9.949], [0.626, 9.213, 9.502], [7.79, 8.111, 9.991], [8.965, 4.526, 11.692], [4.967, 3.49, 5.846], [1.839, 7.519, 5.751], [1.144, 9.018, 13.084], [8.409, 1.913, 5.723], [7.998, 6.759, 7.598], [3.024, 1.074, 8.084], [6.349, 5.239, 22.338], [7.461, 3.489, 22.047], [8.48, 0.296, 19.964], [10.182, 10.486, 21.85], [4.371, 0.434, 19.008], [7.792, 1.74, 23.861], [6.191, 9.669, 12.342], [4.983, 1.736, 23.813], [10.181, 3.482, 21.846], [3.685, 10.486, 23.436], [0.919, 2.413, 15.305], [2.213, 10.485, 22.044], [7.462, 10.491, 22.048], [2.666, 10.293, 19.674], [1.097, 1.736, 22.327], [4.106, 3.116, 13.916], [1.099, 8.736, 22.329], [2.541, 8.737, 23.859], [2.54, 1.739, 23.852], [8.937, 3.486, 23.434], [1.099, 5.235, 22.328], [10.384, 3.557, 19.554], [4.747, 5.154, 15.543], [6.955, 1.678, 20.324], [6.35, 8.74, 22.336], [9.471, 6.984, 17.332], [8.473, 5.123, 17.193], [1.074, 5.084, 20.204], [4.933, 10.489, 21.853], [5.25, 6.911, 19.656], [5.741, 9.974, 18.042], [8.936, 10.488, 23.436], [7.794, 5.237, 23.864], [3.276, 3.605, 19.764], [10.235, 1.737, 23.806], [4.983, 5.238, 23.812], [2.211, 6.986, 22.046], [6.347, 1.739, 22.337], [7.57, 0.512, 18.136], [7.376, 6.46, 18.571], [3.686, 6.985, 23.438], [3.683, 3.486, 23.436], [2.011, 7.02, 19.719], [10.18, 6.985, 21.846], [4.983, 8.736, 23.809], [6.27, 8.746, 19.766], [2.54, 5.236, 23.858], [8.965, 8.95, 19.282], [6.283, 4.834, 13.214], [8.939, 6.986, 23.437], [7.793, 8.742, 23.863], [10.38, 3.988, 17.476], [3.094, 5.56, 16.89], [6.162, 7.758, 14.147], [4.932, 6.987, 21.853], [10.235, 5.234, 23.802], [4.932, 3.486, 21.854], [2.212, 3.488, 22.041], [10.235, 8.732, 23.805], [2.169, 9.864, 17.762], [1.222, 8.822, 20.255], [4.826, 6.348, 17.753], [2.003, 1.849, 20.105], [7.549, 1.544, 16.329], [3.622, 8.278, 19.715], [7.461, 6.99, 22.053], [6.795, 3.462, 19.448], [5.593, 7.167, 15.967], [6.462, 2.642, 14.869], [8.699, 4.432, 19.362], [7.08, 8.474, 16.994], [3.557, 5.625, 19.999], [7.446, 3.322, 17.446], [5.891, 0.482, 16.141], [9.444, 4.458, 15.172], [4.776, 1.045, 14.178], [9.104, 0.775, 15.446], [3.403, 7.321, 15.46], [4.944, 3.17, 18.934], [6.207, 5.192, 20.308], [1.652, 5.114, 15.371], [4.537, 8.847, 16.874], [8.262, 7.854, 18.131], [2.548, 3.967, 17.958], [1.929, 6.84, 17.798], [8.144, 7.776, 12.432], [5.435, 4.01, 14.4], [0.558, 0.169, 14.752], [7.301, 5.888, 15.798], [1.193, 8.651, 15.633], [9.766, 1.667, 19.581], [1.892, 6.948, 13.74], [2.941, 10.472, 15.224], [2.728, 9.102, 16.29], [0.465, 3.914, 15.799], [8.366, 5.549, 13.443]]}, "structure_after_r2SCAN": {"cell_angstrom": [10.5, 10.5, 29.0], "elements": "Si O Si Si Si O O O O Si O O Si O O O O O Si O O Si O O Si Si O Si O Si O O O O Si O O Si O Si O O O Si Si O Si Si Si O Si O O O Si O O O O O O O O Si O O O O O Si O O Hf O Hf O O O O O O Hf O O O Hf Hf O Hf O O Hf Hf Hf O O Hf O Hf O O Hf Hf Hf O Hf O O O Hf O O Hf Hf Hf O O O O O O Hf O O Hf O O O O O O O O O O Hf O O Hf Hf O O O O O O O Dy O O O O O O V O O O V Dy O O O Dy O V V Dy", "tags": "000010011100010000011100110110011101101110000110110000111001101111001000221212122212212122222111211121122122221122122121122111222221111112111111111111111111111111111111", "positions_angstrom": [[8.664, 9.329, 6.13], [10.185, 8.838, 6.069], [7.684, 6.596, 5.983], [7.259, 2.282, 8.409], [5.078, 10.353, 11.346], [2.057, 10.131, 6.051], [5.978, 1.662, 7.616], [3.305, 6.496, 12.128], [5.724, 7.317, 11.379], [2.81, 2.383, 8.946], [9.453, 3.037, 5.136], [3.985, 9.291, 7.526], [4.941, 5.082, 6.156], [10.158, 10.49, 9.136], [10.035, 4.465, 7.386], [1.264, 8.725, 8.115], [8.048, 9.364, 7.65], [1.68, 3.224, 8.183], [7.469, 8.053, 8.45], [3.727, 9.867, 12.238], [3.693, 7.431, 9.673], [2.133, 9.955, 11.992], [6.226, 5.941, 5.64], [8.746, 0.332, 5.52], [5.235, 4.327, 9.065], [4.342, 6.567, 10.938], [8.416, 2.32, 7.294], [9.228, 0.778, 10.224], [4.204, 3.11, 9.072], [5.539, 1.998, 6.07], [4.389, 0.881, 5.799], [0.255, 6.056, 12.553], [10.376, 8.161, 10.408], [7.866, 1.371, 9.616], [3.386, 0.126, 6.841], [2.3, 2.023, 10.423], [0.567, 4.976, 9.87], [2.026, 5.938, 6.004], [8.921, 10.142, 11.369], [6.563, 8.079, 12.488], [6.746, 3.71, 8.984], [6.88, 1.986, 5.147], [7.811, 8.13, 5.382], [4.512, 8.522, 8.828], [0.859, 4.606, 8.3], [10.164, 1.888, 10.901], [1.137, 2.168, 11.502], [1.22, 8.806, 6.494], [0.092, 4.836, 11.458], [4.911, 5.173, 10.375], [9.922, 4.499, 5.757], [8.8, 5.603, 5.361], [1.813, 5.718, 7.605], [5.887, 7.891, 8.309], [8.951, 8.551, 11.06], [1.054, 3.638, 12.126], [5.249, 1.346, 11.792], [4.932, 5.23, 7.76], [3.539, 5.602, 5.538], [1.877, 9.79, 10.418], [1.525, 0.934, 12.55], [0.9, 5.006, 5.24], [4.955, 9.75, 9.873], [0.673, 9.265, 9.483], [7.86, 8.16, 9.965], [9.036, 4.503, 11.598], [4.967, 3.49, 5.846], [1.839, 7.519, 5.751], [1.32, 8.987, 12.963], [8.409, 1.913, 5.723], [7.998, 6.759, 7.598], [3.024, 1.074, 8.084], [6.794, 5.071, 22.039], [7.906, 3.321, 21.749], [8.878, 0.144, 19.636], [10.627, 10.319, 21.551], [4.76, 0.301, 18.748], [8.236, 1.572, 23.563], [6.256, 9.651, 12.317], [5.428, 1.569, 23.515], [10.626, 3.314, 21.547], [4.13, 10.318, 23.138], [1.215, 2.228, 15.096], [2.658, 10.318, 21.746], [7.908, 10.323, 21.75], [3.078, 10.125, 19.433], [1.542, 1.568, 22.028], [4.286, 2.975, 13.756], [1.544, 8.568, 22.031], [2.986, 8.569, 23.561], [2.985, 1.571, 23.554], [9.382, 3.318, 23.136], [1.544, 5.067, 22.029], [10.843, 3.391, 19.222], [5.025, 5.0, 15.334], [7.366, 1.517, 20.025], [6.795, 8.573, 22.037], [9.795, 6.851, 16.931], [8.832, 4.963, 16.896], [1.467, 4.942, 19.923], [5.378, 10.321, 21.555], [5.654, 6.731, 19.383], [6.101, 9.82, 17.768], [9.381, 10.321, 23.138], [8.238, 5.07, 23.565], [3.714, 3.421, 19.521], [10.68, 1.569, 23.508], [5.428, 5.07, 23.514], [2.656, 6.818, 21.747], [6.792, 1.572, 22.038], [7.908, 0.378, 17.832], [7.76, 6.285, 18.25], [4.13, 6.818, 23.139], [4.128, 3.318, 23.138], [2.413, 6.844, 19.468], [10.625, 6.817, 21.547], [5.428, 8.568, 23.511], [6.702, 8.565, 19.438], [2.985, 5.068, 23.56], [9.374, 8.824, 18.886], [6.418, 4.741, 12.957], [9.384, 6.819, 23.139], [8.238, 8.575, 23.565], [10.755, 3.867, 17.151], [3.388, 5.342, 16.667], [6.306, 7.583, 13.957], [5.377, 6.819, 21.554], [10.68, 5.067, 23.504], [5.377, 3.319, 21.556], [2.657, 3.32, 21.743], [10.68, 8.564, 23.507], [2.518, 9.725, 17.538], [1.633, 8.65, 19.97], [5.13, 6.145, 17.529], [2.385, 1.677, 19.846], [7.814, 1.418, 16.038], [4.036, 8.103, 19.444], [7.906, 6.822, 21.754], [7.224, 3.308, 19.169], [5.861, 6.987, 15.779], [6.702, 2.527, 14.605], [9.14, 4.254, 19.042], [7.423, 8.316, 16.679], [3.961, 5.429, 19.764], [7.802, 3.185, 17.153], [6.18, 0.327, 15.876], [9.709, 4.325, 14.885], [5.004, 0.926, 14.001], [9.35, 0.632, 15.178], [3.667, 7.157, 15.294], [5.371, 3.049, 18.634], [6.644, 5.033, 20.019], [1.954, 4.949, 15.129], [4.865, 8.671, 16.663], [8.617, 7.708, 17.795], [2.862, 3.759, 17.765], [2.27, 6.664, 17.556], [8.246, 7.786, 12.348], [5.649, 3.87, 14.149], [0.822, 0.017, 14.671], [7.579, 5.712, 15.536], [1.483, 8.481, 15.467], [10.147, 1.518, 19.235], [1.974, 6.909, 13.696], [3.26, 10.275, 15.033], [3.055, 8.914, 16.094], [0.743, 3.759, 15.472], [8.466, 5.57, 13.333]]}, "notes_on_the_results": {"known_limit": "Where our DFT code holds a lanthanide's 4f shell in the core, it uses pslibrary's PAW files with an added f projector. That projector was set by agreement with VASP, so a repeat in VASP isn't wholly independent. "}, "run_times": ["melt and quench of 2 cells with the learned potential PET-MAD, 64 runs (168 atoms): 2,543 to 5,725 s each on 4 vCPUs (AMD EPYC, Intel Xeon).", "r²SCAN relaxation in our DFT code, 128 runs (168 atoms): 115 to 1,198 s each on 16 vCPUs (AMD EPYC, Intel Xeon).", "HSE06 single point in our DFT code, 4 runs (168 atoms): 693 to 1,513 s each on 16 vCPUs (AMD EPYC, Intel Xeon)."]}